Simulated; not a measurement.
{"film": "amorphous SiOCN with 11% H", "guest": "Ge", "charge": "0", "method": "Plane-wave PAW DFT in our DFT code, at Γ, in fixed periodic cells with one added atom of the guest. Many starts were proposed by a learned potential, and r²SCAN found every structure here, with a cutoff of 330 eV, coarse grids and a held total spin. Energies are single points at those structures, with a free spin and the program's search for lower electronic states, in r²SCAN, r²SCAN+rVV10 and PBEsol at 570 eV, and in HSE06 and DD-PBE0 at 510 eV. (The cutoffs are smooth, and the program's warnings quote their upper ends, 10% higher.) Another method may prefer another site, spin or path than r²SCAN's. DD-PBE0 is PBE0 with 1/ε∞ of exact exchange, here 0.36. A full shell with a wide gap was tested for a magnetic state only in r²SCAN. There is no spin–orbit coupling, and no thermal or zero-point term. A cell's highest filled and lowest empty Kohn–Sham levels are given where they lie at the guest, shifted for its images, which can put them outside the gap.", "cells": "The film is modelled by 5 periodic cells, with no surface, which were chosen from 12 for a low energy and a wide gap. Each was built from chosen groups, with no dangling bond, by Wooten, Winer and Weaire's bond switching on our own rough springs, at a chosen 2.25 g/cm³, so its chemistry is assumed, and a deposited film has more defects. The learned potential PET-MAD-S 1.6 then relaxed each, with or without a brief anneal, and kept whichever of 40 or more local disturbances lowered it, and r²SCAN+rVV10 relaxed it to zero stress. This record uses 3 of them.", "check_against_measurements": "This film and charge haven't been checked. In the method's main check, which it missed, singly charged ions' barriers in SiO₂ and As₂Se₃ were about a quarter too low. Six looser comparisons were from 56% too low to 31% too high, and four disputed or doubtful measurements were missed by factors of 2 to 9.", "known_errors": "Cells' barriers scatter by a median 21% of their mean. A missed chain leaves a barrier too high, and a missed site too low. Searched twice as hard from another seed, 11 barriers under 2.8 eV moved by a mean of 7% (37% at worst). Higher ones are usually too high: 11 moved by a mean of 12% (39% at worst), mostly downwards. The RPA, at r²SCAN's structures, differed from 113 full shells' barriers by a mean of 4%, and VASP's r²SCAN from 14 barriers by 1%. In cells four times as large, 9 barriers at charge +1 moved by a mean of 1.4%, and 3 other saddles weren't found again. Real films have rarer and deeper traps, and other defects, than a few small cells do.", "film_alone": {"atoms_in_a_cell": {"Si": 40, "O": 40, "N": 18, "C": 10, "H": 14}, "density_g_per_cm3": 2.35, "r²SCAN_permittivity_at_Γ_as_a_median_of_three_cells": {"static": 4.79, "optical": 2.75}, "gap_at_Γ_eV": {"r²SCAN": 4.75, "r²SCAN+rVV10": 4.66, "PBEsol": 4.15, "HSE06": 5.63, "DD-PBE0": 7.36}}, "definitions": "A cell's barrier is the highest top on the lowest chain of hops found that takes the guest from its lowest site to a site at least 10 Å away, and counts from the lowest site. The search, in r²SCAN, pulled the guest from the low sites in many directions, ran elastic bands between some of them, converged the saddles that mattered, and relaxed to both sides of each. The other methods were run only at the first site and r²SCAN's one or two highest tops, so they can miss their own highest. It's that atom's own barrier, with no field and no other defect. The charge is the whole cell's, and the barrier has no correction for its images. The film's strain energy is that of its atoms as they stand, with the guest taken away, over the untouched film. Its lasting change compares the last site with the first, each emptied and relaxed. Two of the film's atoms count as bonded up to 0.33 Å over their covalent radii's sum, unless both are Si, Ge, B or P and they share two or more N, O or C neighbours. A bond is listed as broken or made only if their distance also changes by over 0.5 Å, and a metal's contacts with metals, Si or Ge aren't listed.", "this_charge's_mean_energy_over_the_stablest_at_mid-gap_eV": {"r²SCAN": 0.0, "HSE06": 0.0}, "mean_barrier_eV": {"r²SCAN": 2.74, "r²SCAN+rVV10": 2.71, "PBEsol": 2.54, "HSE06": 2.76, "DD-PBE0": 2.87}, "methods_spread_percent_of_r²SCAN's": 12, "methods_agree_on_the_cells'_order": true, "rates": {"about": "log₁₀ of the rate a second of such a move, from each method's mean barrier, with an assumed prefactor of 10¹³ a second, no field, and the film and the charge unchanged. An error of 0.2 eV is 1.5 powers of ten at 400 °C.", "100 °C": {"r²SCAN": -24.0, "r²SCAN+rVV10": -23.6, "PBEsol": -21.3, "HSE06": -24.3, "DD-PBE0": -25.8, "r²SCAN's_slowest_and_fastest_cells": [-34.3, -17.7]}, "400 °C": {"r²SCAN": -7.5, "r²SCAN+rVV10": -7.3, "PBEsol": -6.0, "HSE06": -7.7, "DD-PBE0": -8.5, "r²SCAN's_slowest_and_fastest_cells": [-13.2, -4.0]}}, "by_cell": {"cell 1": {"search": "317 pulls and 17 bands met 91 sites and 28 converged saddles, in 9,366 force calls, of which the last 3,798 gained little or nothing.", "barrier_eV": {"r²SCAN": 2.27, "r²SCAN+rVV10": 2.27, "PBEsol": 2.06, "HSE06": 2.28, "DD-PBE0": 2.4}, "r²SCAN": {"lowest_site": {"film's_bonds_changed": {"broken": {"N–H": 1}}, "neighbours_Å": "H 1.58, N 1.92", "guest's_Bader_charge_e": 1.0, "cell's_moment_μB": 0, "highest_filled_level": {"over_the_film's_valence_edge_eV": 0.49, "share_on_the_guest": 0.46}, "lowest_empty_level": {"over_the_film's_valence_edge_eV": 4.22, "share_on_the_guest": 0.53}, "film's_strain_energy_eV": 5.07, "atoms_within_3.6_Å_of_the_guest_xyz": "H -0.54 0.65 -1.33; N 0.29 1.70 0.86; O -2.35 0.22 0.82; H -0.07 -0.53 2.71; H 1.09 -2.27 1.60; Si -0.60 2.95 0.11; Si 0.74 1.63 2.56; H 2.09 2.27 -0.88; O -2.15 2.45 -0.22; N -0.03 0.25 3.35; O -2.34 -2.26 1.01; O 2.75 -1.97 -0.45; Si -3.31 -1.04 0.53; Si -2.97 1.75 0.98"}, "highest_top": {"distance_from_the_lowest_site_Å": 4.8, "film's_bonds_changed_since_then": "none", "neighbours_Å": "H 1.59, O 2.10", "guest's_Bader_charge_e": 1.06, "cell's_moment_μB": 0, "lowest_empty_level": {"over_the_film's_valence_edge_eV": 2.79, "share_on_the_guest": 0.56}, "film's_strain_energy_eV": 6.1, "atoms_within_3.6_Å_of_the_guest_xyz": "H -0.99 -0.82 -0.93; O -0.58 1.67 -1.13; N -1.15 2.21 1.29; N 1.86 1.49 -1.51; O -1.10 -1.30 2.37; Si 0.43 1.61 -2.52; Si 0.40 2.19 2.13; O 1.60 2.48 1.07; N 0.92 0.74 2.93; Si -1.65 2.71 -0.30; Si 0.13 -0.75 3.31; H -1.02 -0.16 -3.35; H 2.73 1.13 -1.90; H -1.92 2.22 1.99; Si 2.07 2.86 -0.42"}, "hops": [{"top_eV": 2.03, "neighbours_at_the_top_Å": "H 1.56, O 2.23, N 2.33", "next_site_eV": 1.74, "neighbours_there_Å": "H 1.57, O 2.17, N 2.27", "guest_moves_Å": 4.0, "film's_largest_move_Å": 2.8, "lesser_sites_passed": 1}, {"top_eV": 2.27, "neighbours_at_the_top_Å": "H 1.59, O 2.10", "next_site_eV": 1.85, "neighbours_there_Å": "H 1.58, N 2.16, O 2.21", "guest_moves_Å": 1.5, "film's_largest_move_Å": 3.3}, {"top_eV": 2.05, "top_is": "the highest point of a pull or a band, as no saddle converged", "neighbours_at_the_top_Å": "H 1.59, N 2.21", "next_site_eV": 1.87, "neighbours_there_Å": "H 1.58, N 2.09", "guest_moves_Å": 1.3, "film's_largest_move_Å": 2.8}, {"top_eV": 2.19, "neighbours_at_the_top_Å": "H 1.58, O 2.14", "next_site_eV": 2.01, "neighbours_there_Å": "H 1.59, O 2.13, O 2.14", "guest_moves_Å": 3.8, "film's_largest_move_Å": 1.3, "lesser_sites_passed": 1}], "film's_bonds_changed_at_the_end": "none", "lasting_change_in_the_film_eV": 2.66}}, "cell 2": {"search": "12 paths that a learned potential proposed, 175 pulls (8 of them drawing together atoms of the film that had lost a bond) and 15 bands met 105 sites and 21 converged saddles, in 9,189 force calls, of which the last 4,059 gained little or nothing.", "barrier_eV": {"r²SCAN": 2.44, "r²SCAN+rVV10": 2.38, "PBEsol": 2.34, "HSE06": 2.45, "DD-PBE0": 2.49}, "r²SCAN": {"lowest_site": {"film's_bonds_changed": {"broken": {"N–H": 1}}, "neighbours_Å": "H 1.59, N 1.96, N 2.49", "guest's_Bader_charge_e": 0.98, "cell's_moment_μB": 0, "highest_filled_level": {"over_the_film's_valence_edge_eV": 0.45, "share_on_the_guest": 0.42}, "lowest_empty_level": {"over_the_film's_valence_edge_eV": 4.24, "share_on_the_guest": 0.46}, "film's_strain_energy_eV": 5.33, "atoms_within_3.6_Å_of_the_guest_xyz": "H 1.48 -0.58 0.15; N -0.83 -1.78 -0.07; N 0.77 0.73 2.25; H 1.09 1.71 -1.47; H 1.59 1.21 1.89; H 2.10 -1.18 -1.79; O 0.26 -1.95 2.27; Si -1.82 -2.01 -1.43; Si -0.19 -2.91 1.06; N 1.95 1.47 -1.96; N -1.11 -1.19 -2.83; Si 1.18 -0.85 2.93"}, "highest_top": {"distance_from_the_lowest_site_Å": 8.1, "film's_bonds_changed_since_then": {"made": {"N–H": 1}}, "neighbours_Å": "O 2.12", "guest's_Bader_charge_e": 0.23, "cell's_moment_μB": 0.0, "guest's_Hirshfeld_moment_μB": 0.1, "highest_filled_level": {"over_the_film's_valence_edge_eV": 2.77, "share_on_the_guest": 0.66}, "lowest_empty_level": {"over_the_film's_valence_edge_eV": 4.18, "share_on_the_guest": 0.52}, "film's_strain_energy_eV": 0.81, "atoms_within_3.6_Å_of_the_guest_xyz": "O 0.34 2.05 -0.38; Si -1.07 1.98 -1.41; O -2.21 1.47 -0.32; O 2.53 -1.48 0.08; Si 0.60 3.11 0.89; O 3.17 1.02 -0.12; O -3.13 -0.46 1.20; O -0.91 -1.14 -3.20; H 1.94 1.70 2.40; O -1.37 1.46 -2.93; Si -3.51 0.59 0.00"}, "hops": [{"top_eV": 2.32, "neighbours_at_the_top_Å": "H 1.77, N 2.29", "next_site_eV": 1.82, "neighbours_there_Å": "N 2.11, Si 2.48", "guest_moves_Å": 1.5, "film's_largest_move_Å": 1.8, "lesser_sites_passed": 1}, {"top_eV": 1.74, "neighbours_at_the_top_Å": "N 2.26", "next_site_eV": 1.8, "neighbours_there_Å": "N 2.21", "guest_moves_Å": 1.8, "film's_largest_move_Å": 1.7, "lesser_sites_passed": 1}, {"top_eV": 1.94, "neighbours_at_the_top_Å": "N 2.24", "next_site_eV": 2.34, "neighbours_there_Å": "N 2.20, N 2.39, Si 2.53", "guest_moves_Å": 1.4, "film's_largest_move_Å": 1.2}, {"top_eV": 1.92, "neighbours_at_the_top_Å": "none (the nearest is H at 2.34)", "next_site_eV": 2.46, "neighbours_there_Å": "N 2.29, O 2.30, Si 2.53", "guest_moves_Å": 2.2, "film's_largest_move_Å": 1.1, "lesser_sites_passed": 1}, {"top_eV": 1.93, "neighbours_at_the_top_Å": "O 2.24", "next_site_eV": 1.73, "neighbours_there_Å": "O 2.06, Si 2.50", "guest_moves_Å": 2.6, "film's_largest_move_Å": 0.7, "lesser_sites_passed": 1}, {"top_eV": 2.44, "neighbours_at_the_top_Å": "O 2.12", "next_site_eV": 1.13, "neighbours_there_Å": "O 1.85, O 2.35, Si 2.38", "guest_moves_Å": 2.8, "film's_largest_move_Å": 0.8}], "film's_bonds_changed_at_the_end": {"broken": {"Si–O": 1}, "made": {"N–H": 1}}, "lasting_change_in_the_film_eV": 0.0}}, "cell 3": {"search": "9 paths that a learned potential proposed, 1120 pulls (93 of them drawing together atoms of the film that had lost a bond) and 25 bands met 240 sites and 92 converged saddles, in 36,499 force calls, of which the last 14,322 gained little or nothing.", "barrier_eV": {"r²SCAN": 3.5, "r²SCAN+rVV10": 3.49, "PBEsol": 3.21, "HSE06": 3.55, "DD-PBE0": 3.73}, "r²SCAN": {"lowest_site": {"film's_bonds_changed": {"broken": {"Si–C": 1}}, "neighbours_Å": "C 1.98, Si 2.44", "guest's_Bader_charge_e": 0.59, "cell's_moment_μB": 0, "highest_filled_level": {"over_the_film's_valence_edge_eV": 1.29, "share_on_the_guest": 0.47}, "lowest_empty_level": {"over_the_film's_valence_edge_eV": 3.5, "share_on_the_guest": 0.55}, "film's_strain_energy_eV": 2.4, "atoms_within_3.6_Å_of_the_guest_xyz": "C 0.79 0.47 1.75; Si 2.05 0.05 -1.32; H 0.45 -0.34 2.40; O -1.34 2.08 0.00; H 1.88 0.42 1.71; Si -2.56 1.23 -0.74; O -3.15 0.23 0.39; O 1.85 -1.28 -2.27; Si 0.41 2.02 2.68; O 3.39 -0.04 -0.34; N -2.70 0.44 -2.22"}, "highest_top": {"distance_from_the_lowest_site_Å": 10.5, "film's_bonds_changed_since_then": {"broken": {"Si–C": 1}, "made": {"Si–C": 1}}, "neighbours_Å": "C 1.96, Si 2.29", "guest's_Bader_charge_e": 0.54, "cell's_moment_μB": 0, "highest_filled_level": {"over_the_film's_valence_edge_eV": 1.4, "share_on_the_guest": 0.43}, "lowest_empty_level": {"over_the_film's_valence_edge_eV": 3.01, "share_on_the_guest": 0.61}, "film's_strain_energy_eV": 3.97, "atoms_within_3.6_Å_of_the_guest_xyz": "C 0.67 -0.92 -1.60; Si -2.22 -0.10 -0.55; H 0.33 -1.94 -1.40; Si 2.34 -0.86 -0.98; H 0.38 -0.61 -2.59; O 2.24 -1.73 0.42; O -2.61 1.07 0.65; O -0.17 2.00 2.16; O -2.43 -1.75 -0.26; O 3.04 0.59 -0.63; Si -1.68 2.26 1.46; O 2.37 1.09 2.12; N -1.16 3.35 0.15; O -2.94 -0.03 -2.02; Si 1.41 2.40 2.24"}, "hops": [{"top_eV": 1.35, "neighbours_at_the_top_Å": "C 1.92, Si 2.44", "next_site_eV": 0.59, "neighbours_there_Å": "C 2.01, O 2.19, Si 2.47", "guest_moves_Å": 2.0, "film's_largest_move_Å": 0.8, "lesser_sites_passed": 2}, {"top_eV": 3.41, "neighbours_at_the_top_Å": "O 2.17, O 2.44", "next_site_eV": 1.84, "neighbours_there_Å": "O 1.89, Si 2.42, O 2.44", "guest_moves_Å": 2.2, "film's_largest_move_Å": 2.1, "lesser_sites_passed": 3}, {"top_eV": 3.23, "neighbours_at_the_top_Å": "O 2.17, Si 2.38", "next_site_eV": 2.12, "neighbours_there_Å": "O 1.84, Si 2.37, O 2.44", "guest_moves_Å": 2.5, "film's_largest_move_Å": 1.0}, {"top_eV": 2.72, "neighbours_at_the_top_Å": "none (the nearest is H at 2.74)", "next_site_eV": 2.22, "neighbours_there_Å": "O 1.95, Si 2.50", "guest_moves_Å": 4.1, "film's_largest_move_Å": 1.8, "lesser_sites_passed": 2}, {"top_eV": 3.43, "neighbours_at_the_top_Å": "O 2.15, Si 2.39", "next_site_eV": 2.35, "neighbours_there_Å": "O 1.93, C 2.10, Si 2.44", "guest_moves_Å": 2.5, "film's_largest_move_Å": 1.2, "lesser_sites_passed": 2}, {"top_eV": 3.5, "neighbours_at_the_top_Å": "C 1.96, Si 2.29", "next_site_eV": 2.88, "neighbours_there_Å": "C 2.00, Si 2.40", "guest_moves_Å": 2.3, "film's_largest_move_Å": 2.9, "lesser_sites_passed": 1}], "film's_bonds_changed_at_the_end": {"broken": {"Si–C": 1}, "made": {"Si–C": 1}}, "lasting_change_in_the_film_eV": 0.1}}}, "doubts": ["Some of these results are doubtful; see the notes after them."], "notes_on_the_results": {"doubts": ["In cell 1 the guest leaves the film damaged, so a lower way probably exists, which may be a collective one."]}, "run_times": ["further relaxations at one charge, in r²SCAN at the searches' cutoff, in our DFT code, 3 runs (123 atoms): 1,385 to 1,732 s each on 8 vCPUs (AMD EPYC, Intel Xeon).", "a stretch of the search for hops, in r²SCAN at the searches' cutoff, in our DFT code, 8 runs (123 atoms): 557 to 7,467 s each on 16 vCPUs (AMD EPYC, AMD EPYC 9755, Intel Xeon, Intel Xeon 6975P-C).", "single points in r²SCAN, with the search for lower states, in our DFT code, 11 runs (122 to 123 atoms): 97 to 1,265 s each on 8 vCPUs (AMD EPYC, AMD EPYC 9755).", "single points in r²SCAN, then r²SCAN+rVV10, then PBEsol, with the search for lower states, in our DFT code, 9 runs (123 atoms): 124 to 523 s each on 8 vCPUs (AMD EPYC, AMD EPYC 9755).", "single points in HSE06, then DD-PBE0, with the search for lower states, in our DFT code, 9 runs (123 atoms): 31 to 42 s each on one H100.", "relaxations of the film with the guest taken out, in r²SCAN at the searches' cutoff, in our DFT code, 3 runs (122 atoms): 146 to 460 s each on 4 vCPUs (AMD EPYC 9755, Intel Xeon).", "searches for saddles and their ends with a learned potential, and not DFT, 4 runs (123 atoms): 500 to 764 s each on one shared H100.", "saddles from proposed paths, in r²SCAN at the searches' cutoff, in our DFT code, 2 runs (123 atoms): 4,882 to 5,317 s each on 8 vCPUs (AMD EPYC 9755).", "bands that could complete a lower chain, in r²SCAN at the searches' cutoff, in our DFT code (123 atoms): 102 s on one H100.", "a stretch of the search for hops, in r²SCAN at the searches' cutoff, in our DFT code (123 atoms): 2,729 s on one H100."]}